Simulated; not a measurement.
{"material": "Ni₂Ge on InP(110)", "family": "semiconductors under one contact", "design": {"semiconductor": "InP", "face": "(110)", "contact": "Ni2Ge"}, "name": "Ni₂Ge on InP(110)", "semiconductor": "InP", "semiconductor_face": "(110)", "contact": "Ni2Ge", "contact_structure": "Co₂Si type", "contact_space_group": "Pnma", "spin": "none, so any magnetic order is left out", "terminating_element": null, "segregated_element": null, "method": "Periodic cells of alternating semiconductor and contact, each with two interfaces and its own orientation of the contact, which takes the strain. The learned potential PET-MAD chose each cell's endings and arrangement. Our DFT code then relaxed all but the semiconductor's middle in r²SCAN (PAW, 480 eV). A barrier joins r²SCAN's Fermi level to the bulk's HSE06 band edges through the electrostatic potential in that middle, with spin–orbit coupling in the valence edge. It and the interface energy are means of the cell's two interfaces. The interface energy is against the bulk semiconductor and the strained contact, whose strain energy is the learned potential's, at the chemical potentials given, which are in the middle of any range that is left free, and against the pure element for any added atoms. That with no reservoir has each cell at the potentials that favour it least, of those that the two crystals allow. A relaxation has settled once its forces are under 0.12 eV/Å and the next step promises under 0.03 eV, or once they are under 0.35 eV/Å and two steps have gained under 0.03 eV.", "check_against_measurements": {"summary": "The calculated electron barriers were compared with 84 published values, for cleanly laid metals and a few silicides on 16 semiconductors, and their difference between two semiconductors under one contact was 0.42 eV off (root mean square), or 0.38 eV without two partly finished cases. Diamond, SiC, GaN and ZnO were then set aside, as their barriers had been 0.6 to 1.2 eV off in separate checks of changing the contact, and on the other eleven it was 0.30 eV off, against 0.58 eV for predicting none, with barriers that were 0.16 eV too low on average, and nearly 0.4 eV on ZnS, ZnTe and CdTe. The difference between two contacts on one III–V crystal was worse than predicting none, and so was that between two nitrides or other such compounds on Si or Ge. On Ge, counting a later comparison, six of the seven contacts that were calculated under 0.35 eV measure 0.49 to 0.60. The ordered alloys, InAs, GaSb, AlSb, AlP, BP, BAs, BeTe, CdSe, the polar faces of CdS, compound contacts on any of these but Si and Ge, hole barriers, interface energies and the effect of changing the face are unchecked.", "properties": {"electron barrier": {"bar": "missed, with an error in a change of 0.42 eV, against a bar of 0.40 and 1.50 for predicting no change, once two partly finished cases are counted", "least_change_taken_as_resolved": "0.45 eV"}}, "failed": {"a barrier's change between two contacts on one III–V crystal": "an error in a change of 0.22 eV, against a bar of 0.40 and 0.17 for predicting no change", "a barrier's change between two nitrides or other such compounds on Si or Ge": "an error in a change of 0.36 eV, against a bar of 0.40 and 0.26 for predicting no change"}}, "notes": ["every interface is clean and at 0 K; the search lets the outer 3 to 4 Å of each crystal mix, which for a reactive metal can take up most or all of the contact, as that may be only 11 Å thick", "the search is short and can miss the lowest arrangement, and the barriers have no image lowering or band bending", "the k-mesh is shifted to leave out the zone's centre, so states at a band's very edge aren't sampled; a negative barrier means that the Fermi level lies in the band, and its size is rough", "VASP supplied the band edges' small steps from the k-mesh to the true extrema, and the spin–orbit shift"], "electron_barrier_eV": 0.34, "hole_barrier_eV": 1.0, "hse06_band_gap_eV": 1.34, "interface_energy_J_per_m2": 0.9, "interface_energy_with_no_reservoir_J_per_m2": 1.09, "values_are": "means over the cells", "cells_without_a_result": 0, "barrier_standard_error_eV": 0.1, "barrier_standard_error_is": "from the 0.14 eV by which such a contact's cells usually scatter", "chemical_potentials_against_the_elements_eV": {"In": -0.38, "P": -0.38, "Ni": -0.19, "Ge": -0.39}, "cells": [{"contact_face": "(001)", "contact_strains_percent": [0.3, -4.5], "area_angstrom2": 73.9, "formula": "Ge32In40Ni72P42", "electron_barrier_eV": 0.41, "hole_barrier_eV": 0.93, "interface_energy_J_per_m2": 0.76, "rough_electron_barriers_at_the_semiconductors_upper_and_lower_faces_from_the_field_in_its_middle_eV": [0.35, 0.47], "k_mesh": [4, 4, 1], "largest_force_eV_per_angstrom": 0.051, "relaxation_settled": true, "thickest_mixed_layer_angstrom": 0.0, "contact_atoms": 104, "contact_atoms_over_3.6_angstrom_from_the_semiconductors": 72, "structure_from_the_learned_potential": {"lattice_angstrom": [[4.174, 5.904, 0.0], [-8.349, 5.904, 0.0], [1.543, -1.646, 43.661]], "species": ["Ge", "Ge", "Ge", "Ge", "Ni", "Ni", "Ni", "Ni", "Ni", "Ni", "Ni", "Ni", "Ge", "Ge", "Ge", "Ge", "Ni", "Ni", "Ni", "Ni", "Ni", "Ni", "Ni", "Ni", "P", "P", "In", "In", "P", "P", "P", "In", "In", "P", "P", "In", "In", "P", "P", "In", "In", "In", "P", "P", "In", "In", "In", "P", "P", "P", "In", "In", "In", "P", "P", "P", "In", "In", "In", "P", "P", "P", "In", "In", "In", "P", "P", "P", "In", "In", "In", "P", "P", "P", "In", "In", "In", "P", "P", "P", "In", "P", "P", "In", "In", "P", "In", "In", "P", "P", "In", "P", "P", "P", "In", "In", "P", "In", "In", "In", "P", "P", "In", "In", "P", "P", "Ni", "Ni", "Ni", "Ni", "Ni", "Ni", "Ni", "Ni", "Ge", "Ge", "Ge", "Ge", "Ni", "Ni", "Ni", "Ni", "Ni", "Ni", "Ni", "Ni", "Ge", "Ge", "Ge", "Ge", "Ni", "Ni", "Ni", "Ni", "Ni", "Ni", "Ni", "Ni", "Ge", "Ge", "Ge", "Ge", "Ni", "Ni", "Ni", "Ni", "Ni", "Ni", "Ni", "Ni", "Ge", "Ge", "Ge", "Ge", "Ni", "Ni", "Ni", "Ni", "Ni", "Ni", "Ni", "Ni", "Ge", "Ge", "Ge", "Ge", "Ni", "Ni", "Ni", "Ni", "Ni", "Ni", "Ni", "Ni", "Ge", "Ge", "Ge", "Ge", "Ni", "Ni", "Ni", "Ni", "Ni", "Ni", "Ni", "Ni"], "cartesian_positions_angstrom": [[-7.363, 7.153, -16.011], [-3.212, 4.21, -16.016], [-5.292, 10.108, -15.974], [-1.152, 7.169, -15.962], [0.774, 5.793, -15.754], [-1.27, 2.888, -15.712], [-5.493, 5.75, -15.629], [-3.367, 8.758, -15.604], [0.591, 8.167, -14.813], [-5.905, 8.312, -14.638], [-1.642, 5.308, -14.617], [-3.847, 11.328, -14.589], [2.577, 6.805, -14.406], [-3.749, 6.76, -14.382], [0.333, 3.936, -14.297], [-2.008, 9.941, -14.103], [-3.941, 4.484, -13.688], [-1.59, 7.691, -13.48], [0.52, 6.209, -13.325], [2.456, 4.475, -13.22], [-1.756, 3.134, -13.192], [-5.863, 6.283, -13.159], [0.443, 1.842, -13.088], [-3.913, 8.722, -13.026], [0.354, 8.418, -12.613], [-5.942, 8.321, -12.188], [-3.698, 11.188, -11.815], [-1.281, 5.334, -11.785], [1.8, 5.856, -11.62], [-1.173, 1.82, -11.524], [-2.705, 7.627, -11.477], [-4.386, 5.605, -11.283], [2.113, 3.138, -9.618], [-0.066, 4.565, -9.496], [-4.066, 10.427, -9.375], [-2.112, 8.787, -9.3], [-1.921, 2.867, -9.239], [-4.132, 4.229, -9.217], [-6.245, 7.493, -7.44], [-0.023, 5.876, -7.324], [-4.233, 5.91, -7.289], [-8.274, 5.95, -7.286], [-2.115, 7.316, -7.251], [2.094, 7.288, -7.224], [-2.087, 8.855, -5.218], [-6.262, 8.855, -5.218], [-2.087, 2.952, -5.218], [-4.174, 4.428, -5.218], [-4.174, 10.331, -5.218], [0.0, 4.428, -5.218], [-4.174, 5.904, -3.131], [-4.174, 11.807, -3.131], [0.0, 5.904, -3.131], [-2.087, 7.38, -3.131], [-6.262, 7.38, -3.131], [2.087, 7.38, -3.131], [-2.087, 8.855, -1.044], [-6.262, 8.855, -1.044], [-2.087, 2.952, -1.044], [-4.174, 4.428, -1.044], [-4.174, 10.331, -1.044], [0.0, 4.428, -1.044], [-4.174, 5.904, 1.044], [-8.349, 5.904, 1.044], [0.0, 5.904, 1.044], [-2.087, 7.38, 1.044], [-6.262, 7.38, 1.044], [2.087, 7.38, 1.044], [-2.087, 8.855, 3.131], [-6.262, 8.855, 3.131], [-2.087, 2.952, 3.131], [-4.174, 4.428, 3.131], [-4.174, 10.331, 3.131], [0.0, 4.428, 3.131], [-4.174, 5.904, 5.218], [-8.349, 5.904, 5.218], [0.0, 5.904, 5.218], [-2.087, 7.38, 5.218], [-6.262, 7.38, 5.218], [2.087, 7.38, 5.218], [-2.068, 2.988, 7.266], [-4.204, 4.377, 7.263], [0.028, 4.435, 7.288], [-2.134, 8.828, 7.322], [-6.255, 8.834, 7.341], [-4.187, 10.341, 7.343], [0.046, 6.004, 9.294], [-4.233, 5.803, 9.355], [-2.046, 1.557, 9.371], [-2.154, 7.293, 9.393], [4.152, 5.916, 9.441], [-6.257, 7.35, 9.467], [0.143, 4.522, 11.325], [-4.266, 4.2, 11.347], [-1.949, 3.062, 11.441], [-2.235, 8.686, 11.53], [-4.186, 10.361, 11.535], [-6.227, 8.783, 11.611], [-4.926, 5.588, 13.342], [0.95, 5.7, 13.413], [-1.513, 1.793, 13.583], [-3.16, 7.592, 13.679], [-4.27, 11.135, 14.015], [-2.136, 5.18, 14.329], [-6.372, 8.238, 14.281], [-0.196, 8.153, 14.787], [0.053, 1.786, 15.174], [-4.416, 8.649, 15.214], [-6.325, 6.16, 15.297], [-2.28, 2.811, 15.386], [1.874, 4.275, 15.472], [-0.142, 6.021, 15.631], [-4.42, 4.31, 15.761], [-2.153, 7.582, 15.771], [-2.508, 9.845, 16.253], [-0.238, 3.757, 16.522], [2.0, 6.596, 16.547], [-4.284, 6.601, 16.572], [-4.385, 11.182, 16.731], [-6.373, 8.082, 16.852], [-2.216, 5.132, 16.961], [0.042, 8.022, 17.022], [-3.859, 8.607, 17.778], [-6.03, 5.587, 17.815], [-1.837, 2.698, 17.915], [0.227, 5.623, 17.992], [2.531, 4.027, 18.134], [-1.68, 7.024, 18.198], [0.432, 1.088, 18.178], [-3.798, 4.041, 18.238], [0.408, 3.312, 18.963], [-3.798, 6.287, 18.999], [2.486, 6.271, 18.968], [-1.714, 9.236, 19.022], [-5.85, 7.748, 19.432], [-1.714, 4.794, 19.522], [-3.799, 10.698, 19.39], [0.402, 7.749, 19.543], [-1.618, 2.538, 20.274], [-5.85, 5.506, 20.238], [0.442, 5.486, 20.312], [-3.742, 8.472, 20.229], [0.305, 1.164, 20.576], [-3.926, 4.158, 20.621], [2.379, 4.134, 20.55], [-1.831, 7.105, 20.597], [0.013, 3.58, 21.586], [-4.202, 6.572, 21.566], [2.097, 6.549, 21.575], [-2.107, 9.511, 21.59], [-6.41, 8.139, 21.868], [-2.276, 5.208, 21.911], [-4.337, 11.083, 21.874], [-0.184, 8.151, 21.913], [-2.214, 2.952, 22.686], [-6.392, 5.898, 22.684], [-0.127, 5.894, 22.698], [-4.294, 8.852, 22.694], [-0.121, 1.476, 23.161], [-4.31, 4.423, 23.196], [1.963, 4.416, 23.152], [-2.211, 7.376, 23.186], [-0.174, 3.722, 23.971], [-4.333, 6.666, 23.97], [1.914, 6.668, 23.958], [-2.264, 9.616, 23.983], [-6.256, 8.018, 24.262], [-2.106, 5.083, 24.3], [-4.185, 10.986, 24.278], [-0.01, 8.025, 24.294], [-1.827, 2.675, 25.264], [-5.966, 5.606, 25.264], [0.268, 5.619, 25.286], [-3.894, 8.558, 25.285], [0.462, 1.077, 25.581], [-3.754, 4.022, 25.627], [2.52, 4.011, 25.563], [-1.651, 6.982, 25.631], [0.371, 3.33, 26.387], [-3.774, 6.271, 26.422], [2.493, 6.269, 26.335], [-1.709, 9.215, 26.438], [-5.863, 7.748, 26.888], [-1.718, 4.804, 26.862], [-3.774, 10.704, 26.858], [0.381, 7.737, 26.874]]}, "structure_relaxed_in_r2scan": {"lattice_angstrom": [[4.174, 5.904, 0.0], [-8.349, 5.904, 0.0], [1.565, -1.666, 43.678]], "species": ["Ge", "Ge", "Ge", "Ge", "Ni", "Ni", "Ni", "Ni", "Ni", "Ni", "Ni", "Ni", "Ge", "Ge", "Ge", "Ge", "Ni", "Ni", "Ni", "Ni", "Ni", "Ni", "Ni", "Ni", "P", "P", "In", "In", "P", "P", "P", "In", "In", "P", "P", "In", "In", "P", "P", "In", "In", "In", "P", "P", "In", "In", "In", "P", "P", "P", "In", "In", "In", "P", "P", "P", "In", "In", "In", "P", "P", "P", "In", "In", "In", "P", "P", "P", "In", "In", "In", "P", "P", "P", "In", "In", "In", "P", "P", "P", "In", "P", "P", "In", "In", "P", "In", "In", "P", "P", "In", "P", "P", "P", "In", "In", "P", "In", "In", "In", "P", "P", "In", "In", "P", "P", "Ni", "Ni", "Ni", "Ni", "Ni", "Ni", "Ni", "Ni", "Ge", "Ge", "Ge", "Ge", "Ni", "Ni", "Ni", "Ni", "Ni", "Ni", "Ni", "Ni", "Ge", "Ge", "Ge", "Ge", "Ni", "Ni", "Ni", "Ni", "Ni", "Ni", "Ni", "Ni", "Ge", "Ge", "Ge", "Ge", "Ni", "Ni", "Ni", "Ni", "Ni", "Ni", "Ni", "Ni", "Ge", "Ge", "Ge", "Ge", "Ni", "Ni", "Ni", "Ni", "Ni", "Ni", "Ni", "Ni", "Ge", "Ge", "Ge", "Ge", "Ni", "Ni", "Ni", "Ni", "Ni", "Ni", "Ni", "Ni", "Ge", "Ge", "Ge", "Ge", "Ni", "Ni", "Ni", "Ni", "Ni", "Ni", "Ni", "Ni"], "cartesian_positions_angstrom": [[-7.345, 7.149, -16.005], [-3.18, 4.205, -16.052], [-5.277, 10.106, -16.003], [-1.139, 7.152, -15.999], [0.779, 5.804, -15.76], [-1.267, 2.882, -15.708], [-5.481, 5.766, -15.639], [-3.372, 8.774, -15.619], [0.537, 8.203, -14.82], [-5.859, 8.314, -14.641], [-1.64, 5.319, -14.643], [-3.832, 11.302, -14.606], [2.58, 6.803, -14.413], [-3.764, 6.794, -14.39], [0.33, 3.959, -14.298], [-1.955, 9.932, -14.138], [-3.884, 4.517, -13.703], [-1.605, 7.667, -13.5], [0.537, 6.238, -13.326], [2.451, 4.464, -13.186], [-1.775, 3.113, -13.2], [-5.875, 6.26, -13.162], [0.464, 1.859, -13.111], [-3.888, 8.767, -13.02], [0.31, 8.443, -12.586], [-5.928, 8.31, -12.198], [-3.696, 11.207, -11.809], [-1.264, 5.312, -11.805], [1.796, 5.89, -11.598], [-1.148, 1.824, -11.52], [-2.711, 7.624, -11.481], [-4.397, 5.591, -11.29], [2.102, 3.138, -9.622], [-0.084, 4.557, -9.482], [-4.083, 10.432, -9.379], [-2.134, 8.79, -9.288], [-1.926, 2.855, -9.239], [-4.14, 4.218, -9.218], [-6.244, 7.499, -7.437], [-0.025, 5.881, -7.321], [-4.236, 5.904, -7.293], [-8.27, 5.95, -7.282], [-2.12, 7.318, -7.244], [2.094, 7.29, -7.216], [-2.087, 8.855, -5.218], [-6.262, 8.855, -5.218], [-2.087, 2.952, -5.218], [-4.174, 4.428, -5.218], [-4.174, 10.331, -5.218], [0.0, 4.428, -5.218], [-4.174, 5.904, -3.131], [-4.174, 11.807, -3.131], [0.0, 5.904, -3.131], [-2.087, 7.38, -3.131], [-6.262, 7.38, -3.131], [2.087, 7.38, -3.131], [-2.087, 8.855, -1.044], [-6.262, 8.855, -1.044], [-2.087, 2.952, -1.044], [-4.174, 4.428, -1.044], [-4.174, 10.331, -1.044], [0.0, 4.428, -1.044], [-4.174, 5.904, 1.044], [-8.349, 5.904, 1.044], [0.0, 5.904, 1.044], [-2.087, 7.38, 1.044], [-6.262, 7.38, 1.044], [2.087, 7.38, 1.044], [-2.087, 8.855, 3.131], [-6.262, 8.855, 3.131], [-2.087, 2.952, 3.131], [-4.174, 4.428, 3.131], [-4.174, 10.331, 3.131], [0.0, 4.428, 3.131], [-4.174, 5.904, 5.218], [-8.349, 5.904, 5.218], [0.0, 5.904, 5.218], [-2.087, 7.38, 5.218], [-6.262, 7.38, 5.218], [2.087, 7.38, 5.218], [-2.065, 2.988, 7.269], [-4.204, 4.379, 7.259], [0.029, 4.444, 7.286], [-2.132, 8.824, 7.328], [-6.253, 8.836, 7.34], [-4.184, 10.345, 7.336], [0.057, 6.003, 9.301], [-4.234, 5.797, 9.353], [-2.041, 1.568, 9.373], [-2.152, 7.286, 9.387], [4.156, 5.918, 9.433], [-6.252, 7.352, 9.45], [0.163, 4.529, 11.337], [-4.278, 4.2, 11.352], [-1.946, 3.079, 11.443], [-2.25, 8.684, 11.514], [-4.189, 10.368, 11.529], [-6.212, 8.763, 11.61], [-4.925, 5.581, 13.355], [0.949, 5.742, 13.409], [-1.504, 1.823, 13.591], [-3.163, 7.588, 13.683], [-4.252, 11.125, 14.012], [-2.13, 5.178, 14.333], [-6.365, 8.213, 14.27], [-0.211, 8.149, 14.753], [0.059, 1.777, 15.167], [-4.408, 8.653, 15.216], [-6.324, 6.152, 15.307], [-2.286, 2.816, 15.398], [1.898, 4.259, 15.402], [-0.123, 6.008, 15.63], [-4.386, 4.317, 15.773], [-2.159, 7.571, 15.805], [-2.47, 9.834, 16.283], [-0.206, 3.755, 16.519], [2.005, 6.581, 16.553], [-4.293, 6.607, 16.58], [-4.375, 11.141, 16.742], [-6.379, 8.105, 16.855], [-2.193, 5.12, 16.969], [0.028, 8.038, 17.008], [-3.86, 8.603, 17.781], [-6.025, 5.597, 17.825], [-1.812, 2.674, 17.9], [0.246, 5.615, 17.992], [2.558, 4.013, 18.176], [-1.642, 6.992, 18.222], [0.447, 1.068, 18.183], [-3.741, 4.013, 18.267], [0.432, 3.292, 18.937], [-3.766, 6.266, 18.964], [2.507, 6.252, 18.958], [-1.675, 9.211, 18.985], [-5.836, 7.727, 19.484], [-1.689, 4.776, 19.586], [-3.779, 10.687, 19.461], [0.412, 7.738, 19.595], [-1.586, 2.513, 20.241], [-5.823, 5.482, 20.217], [0.475, 5.463, 20.288], [-3.716, 8.455, 20.205], [0.319, 1.154, 20.596], [-3.924, 4.158, 20.644], [2.39, 4.118, 20.583], [-1.834, 7.101, 20.616], [-0.019, 3.598, 21.578], [-4.244, 6.602, 21.563], [2.064, 6.574, 21.576], [-2.148, 9.536, 21.586], [-6.46, 8.169, 21.9], [-2.334, 5.251, 21.935], [-4.39, 11.12, 21.907], [-0.241, 8.187, 21.931], [-2.268, 2.993, 22.619], [-6.436, 5.927, 22.635], [-0.18, 5.929, 22.631], [-4.34, 8.883, 22.65], [-0.172, 1.506, 23.239], [-4.359, 4.456, 23.248], [1.914, 4.453, 23.228], [-2.26, 7.41, 23.238], [-0.234, 3.763, 23.943], [-4.379, 6.694, 23.962], [1.854, 6.709, 23.942], [-2.31, 9.648, 23.972], [-6.283, 8.036, 24.277], [-2.146, 5.115, 24.306], [-4.208, 11.003, 24.293], [-0.051, 8.056, 24.301], [-1.815, 2.671, 25.241], [-5.953, 5.594, 25.268], [0.276, 5.609, 25.265], [-3.883, 8.544, 25.281], [0.498, 1.05, 25.619], [-3.717, 3.993, 25.658], [2.553, 3.989, 25.597], [-1.614, 6.961, 25.663], [0.402, 3.302, 26.326], [-3.75, 6.248, 26.376], [2.514, 6.257, 26.292], [-1.678, 9.199, 26.38], [-5.83, 7.722, 26.934], [-1.68, 4.78, 26.89], [-3.737, 10.682, 26.89], [0.43, 7.706, 26.911]]}}, {"contact_face": "(010)", "contact_strains_percent": [0.6, 0.3], "area_angstrom2": 73.9, "formula": "Ge28In36Ni59P34", "electron_barrier_eV": 0.26, "hole_barrier_eV": 1.07, "interface_energy_J_per_m2": 1.03, "rough_electron_barriers_at_the_semiconductors_upper_and_lower_faces_from_the_field_in_its_middle_eV": [0.17, 0.36], "k_mesh": [4, 4, 1], "largest_force_eV_per_angstrom": 0.063, "relaxation_settled": true, "thickest_mixed_layer_angstrom": 0.2, "contact_atoms": 87, "contact_atoms_over_3.6_angstrom_from_the_semiconductors": 58, "structure_from_the_learned_potential": {"lattice_angstrom": [[4.174, 5.904, 0.0], [-8.349, 5.904, 0.0], [2.592, -0.112, 38.25]], "species": ["Ni", "Ge", "Ni", "Ni", "Ni", "Ni", "Ni", "Ge", "Ge", "Ni", "Ni", "Ge", "Ni", "Ni", "Ge", "Ni", "Ni", "Ni", "Ni", "Ni", "Ge", "Ge", "Ge", "Ni", "P", "P", "Ni", "In", "In", "In", "P", "In", "In", "P", "In", "P", "P", "In", "P", "In", "In", "P", "In", "In", "In", "P", "P", "P", "In", "In", "In", "P", "P", "P", "In", "In", "In", "P", "P", "P", "In", "In", "In", "P", "P", "P", "In", "In", "In", "P", "P", "P", "In", "In", "In", "P", "P", "P", "P", "In", "In", "In", "P", "P", "P", "P", "In", "In", "In", "P", "In", "In", "In", "Ni", "P", "P", "Ni", "Ni", "Ge", "Ni", "Ge", "Ni", "Ni", "Ge", "Ni", "Ge", "Ni", "Ni", "Ni", "Ni", "Ge", "Ni", "Ni", "Ni", "Ge", "Ni", "Ge", "Ni", "Ni", "Ge", "Ni", "Ni", "Ni", "Ge", "Ge", "Ni", "Ni", "Ni", "Ni", "Ge", "Ge", "Ni", "Ni", "Ni", "Ni", "Ni", "Ni", "Ni", "Ni", "Ni", "Ni", "Ge", "Ge", "Ge", "Ge", "Ni", "Ni", "Ge", "Ge", "Ni", "Ni", "Ni", "Ni", "Ge", "Ge", "Ni", "Ni"], "cartesian_positions_angstrom": [[1.0, 2.403, -15.491], [1.579, 4.951, -15.417], [-5.58, 6.36, -15.364], [-4.55, 8.748, -15.357], [-0.91, 0.696, -15.378], [-1.08, 9.539, -15.321], [-1.406, 3.414, -15.325], [0.699, 7.962, -15.303], [-3.42, 10.82, -15.281], [-3.206, 5.271, -15.149], [-0.594, 5.935, -15.18], [-2.475, 7.607, -15.111], [3.105, 4.716, -13.627], [0.434, 4.036, -13.627], [-6.032, 8.441, -13.52], [1.543, 6.739, -13.495], [-4.158, 7.108, -13.416], [-3.194, 3.409, -13.357], [-2.845, 9.348, -13.364], [-7.103, 6.291, -13.352], [-5.039, 4.858, -13.325], [-0.592, 1.964, -13.397], [-1.591, 5.134, -13.167], [-0.944, 7.568, -13.127], [-2.665, 7.659, -11.782], [0.809, 7.866, -11.729], [-3.43, 5.493, -11.643], [-3.996, 10.887, -11.484], [1.046, 5.198, -11.505], [-5.639, 6.817, -11.129], [-4.225, 4.662, -9.658], [-2.225, 3.034, -9.599], [-2.015, 8.821, -9.469], [0.063, 4.291, -9.368], [-6.238, 8.672, -9.173], [-4.189, 10.214, -9.117], [-2.123, 1.562, -7.418], [-4.12, 5.84, -7.367], [-2.045, 7.363, -7.35], [0.032, 5.887, -7.327], [-0.061, 0.08, -7.224], [-6.234, 7.252, -7.126], [-2.087, 8.855, -5.218], [-6.262, 8.855, -5.218], [-2.087, 2.952, -5.218], [-4.174, 4.428, -5.218], [-4.174, 10.331, -5.218], [0.0, 4.428, -5.218], [-4.174, 5.904, -3.131], [-4.174, 11.807, -3.131], [0.0, 5.904, -3.131], [-2.087, 7.38, -3.131], [-6.262, 7.38, -3.131], [2.087, 7.38, -3.131], [-2.087, 8.855, -1.044], [-6.262, 8.855, -1.044], [-2.087, 2.952, -1.044], [-4.174, 4.428, -1.044], [-4.174, 10.331, -1.044], [0.0, 4.428, -1.044], [-4.174, 5.904, 1.044], [-8.349, 5.904, 1.044], [0.0, 5.904, 1.044], [-2.087, 7.38, 1.044], [-6.262, 7.38, 1.044], [2.087, 7.38, 1.044], [-2.087, 8.855, 3.131], [-6.262, 8.855, 3.131], [-2.087, 2.952, 3.131], [-4.174, 4.428, 3.131], [-4.174, 10.331, 3.131], [0.0, 4.428, 3.131], [-4.174, 5.904, 5.218], [-8.349, 5.904, 5.218], [0.0, 5.904, 5.218], [-2.087, 7.38, 5.218], [-6.262, 7.38, 5.218], [2.087, 7.38, 5.218], [0.007, 4.385, 7.251], [-2.118, 2.99, 7.27], [-2.059, 8.867, 7.286], [-6.275, 8.823, 7.31], [-4.169, 10.296, 7.311], [-4.192, 4.487, 7.372], [2.001, 7.353, 9.283], [-2.016, 7.276, 9.27], [-0.039, 0.062, 9.288], [0.024, 5.646, 9.446], [-4.181, 5.926, 9.525], [-6.285, 7.488, 9.576], [1.5, 3.611, 11.153], [-1.188, 8.043, 11.492], [-1.618, 2.446, 11.542], [-6.809, 6.324, 11.6], [-5.102, 4.867, 11.743], [-4.431, 10.91, 11.758], [-0.622, 4.964, 11.839], [-2.809, 10.06, 12.948], [-2.378, 4.805, 13.405], [-0.358, 0.582, 13.403], [-3.351, 7.794, 13.39], [-5.488, 9.914, 13.426], [-4.388, 3.59, 13.448], [-6.657, 7.807, 13.492], [-4.986, 6.145, 13.495], [0.87, 5.305, 13.598], [-1.13, 6.809, 13.64], [-0.499, 3.253, 13.679], [1.506, 7.545, 13.773], [-2.201, 8.736, 15.247], [-4.009, 10.455, 15.207], [-4.834, 8.093, 15.292], [-3.024, 6.23, 15.374], [-2.61, 3.582, 15.422], [-5.071, 4.817, 15.419], [-6.848, 6.474, 15.443], [-0.879, 1.863, 15.451], [1.231, 3.334, 15.451], [2.27, 5.666, 15.448], [-0.058, 7.743, 15.471], [-0.6, 5.205, 15.53], [1.525, 7.454, 17.278], [-2.635, 10.439, 17.23], [0.965, 5.049, 17.304], [-3.333, 8.047, 17.216], [-4.414, 3.488, 17.323], [-0.231, 0.53, 17.344], [-1.223, 6.98, 17.327], [-5.238, 9.864, 17.204], [-2.374, 4.924, 17.303], [-6.527, 7.869, 17.306], [-0.644, 3.285, 17.299], [-4.82, 6.211, 17.293], [-0.603, 5.223, 19.179], [-4.767, 8.198, 19.162], [1.177, 3.338, 19.165], [-3.0, 6.269, 19.175], [-2.598, 3.533, 19.179], [-6.739, 6.469, 19.165], [2.08, 5.782, 19.214], [-2.079, 8.705, 19.113], [-0.889, 1.911, 19.165], [-5.048, 4.832, 19.178], [0.054, 7.616, 19.194], [-4.13, 10.592, 19.148], [1.542, 7.507, 21.111], [-2.638, 10.385, 21.03], [0.834, 5.116, 21.124], [-3.194, 7.971, 21.016], [-4.418, 3.464, 21.03], [-0.219, 0.582, 21.018], [-1.058, 6.893, 21.145], [-5.406, 9.981, 21.012], [-2.359, 4.902, 21.054], [-6.522, 7.889, 21.018], [-0.643, 3.274, 21.052], [-4.814, 6.21, 21.048]]}, "structure_relaxed_in_r2scan": {"lattice_angstrom": [[4.174, 5.904, 0.0], [-8.349, 5.904, 0.0], [2.585, -0.142, 38.283]], "species": ["Ni", "Ge", "Ni", "Ni", "Ni", "Ni", "Ni", "Ge", "Ge", "Ni", "Ni", "Ge", "Ni", "Ni", "Ge", "Ni", "Ni", "Ni", "Ni", "Ni", "Ge", "Ge", "Ge", "Ni", "P", "P", "Ni", "In", "In", "In", "P", "In", "In", "P", "In", "P", "P", "In", "P", "In", "In", "P", "In", "In", "In", "P", "P", "P", "In", "In", "In", "P", "P", "P", "In", "In", "In", "P", "P", "P", "In", "In", "In", "P", "P", "P", "In", "In", "In", "P", "P", "P", "In", "In", "In", "P", "P", "P", "P", "In", "In", "In", "P", "P", "P", "P", "In", "In", "In", "P", "In", "In", "In", "Ni", "P", "P", "Ni", "Ni", "Ge", "Ni", "Ge", "Ni", "Ni", "Ge", "Ni", "Ge", "Ni", "Ni", "Ni", "Ni", "Ge", "Ni", "Ni", "Ni", "Ge", "Ni", "Ge", "Ni", "Ni", "Ge", "Ni", "Ni", "Ni", "Ge", "Ge", "Ni", "Ni", "Ni", "Ni", "Ge", "Ge", "Ni", "Ni", "Ni", "Ni", "Ni", "Ni", "Ni", "Ni", "Ni", "Ni", "Ge", "Ge", "Ge", "Ge", "Ni", "Ni", "Ge", "Ge", "Ni", "Ni", "Ni", "Ni", "Ge", "Ge", "Ni", "Ni"], "cartesian_positions_angstrom": [[1.059, 2.517, -15.57], [1.59, 5.032, -15.434], [-5.608, 6.359, -15.35], [-4.546, 8.72, -15.376], [-0.819, 0.716, -15.358], [-1.099, 9.598, -15.363], [-1.434, 3.357, -15.332], [0.636, 7.966, -15.317], [-3.42, 10.786, -15.302], [-3.195, 5.302, -15.168], [-0.627, 5.91, -15.206], [-2.438, 7.632, -15.123], [3.08, 4.64, -13.638], [0.436, 4.062, -13.687], [-6.062, 8.363, -13.563], [1.59, 6.774, -13.52], [-4.099, 7.147, -13.423], [-3.273, 3.385, -13.38], [-2.816, 9.357, -13.36], [-7.162, 6.23, -13.344], [-5.033, 4.903, -13.352], [-0.544, 1.993, -13.375], [-1.631, 5.05, -13.203], [-0.946, 7.482, -13.073], [-2.659, 7.662, -11.742], [0.862, 7.84, -11.72], [-3.437, 5.51, -11.653], [-4.042, 10.84, -11.483], [0.951, 5.186, -11.541], [-5.648, 6.824, -11.143], [-4.233, 4.677, -9.656], [-2.237, 3.036, -9.597], [-2.009, 8.83, -9.452], [0.045, 4.285, -9.367], [-6.247, 8.679, -9.179], [-4.191, 10.211, -9.104], [-2.128, 1.564, -7.403], [-4.125, 5.844, -7.37], [-2.044, 7.363, -7.336], [0.036, 5.884, -7.328], [-0.062, 0.09, -7.226], [-6.237, 7.261, -7.124], [-2.087, 8.855, -5.218], [-6.262, 8.855, -5.218], [-2.087, 2.952, -5.218], [-4.174, 4.428, -5.218], [-4.174, 10.331, -5.218], [0.0, 4.428, -5.218], [-4.174, 5.904, -3.131], [-4.174, 11.807, -3.131], [0.0, 5.904, -3.131], [-2.087, 7.38, -3.131], [-6.262, 7.38, -3.131], [2.087, 7.38, -3.131], [-2.087, 8.855, -1.044], [-6.262, 8.855, -1.044], [-2.087, 2.952, -1.044], [-4.174, 4.428, -1.044], [-4.174, 10.331, -1.044], [0.0, 4.428, -1.044], [-4.174, 5.904, 1.044], [-8.349, 5.904, 1.044], [0.0, 5.904, 1.044], [-2.087, 7.38, 1.044], [-6.262, 7.38, 1.044], [2.087, 7.38, 1.044], [-2.087, 8.855, 3.131], [-6.262, 8.855, 3.131], [-2.087, 2.952, 3.131], [-4.174, 4.428, 3.131], [-4.174, 10.331, 3.131], [0.0, 4.428, 3.131], [-4.174, 5.904, 5.218], [-8.349, 5.904, 5.218], [0.0, 5.904, 5.218], [-2.087, 7.38, 5.218], [-6.262, 7.38, 5.218], [2.087, 7.38, 5.218], [0.011, 4.398, 7.254], [-2.111, 3.001, 7.275], [-2.056, 8.88, 7.281], [-6.284, 8.819, 7.319], [-4.176, 10.305, 7.31], [-4.187, 4.497, 7.362], [2.011, 7.385, 9.309], [-2.022, 7.303, 9.267], [-0.043, 0.064, 9.303], [0.011, 5.695, 9.442], [-4.164, 5.929, 9.539], [-6.281, 7.489, 9.568], [1.509, 3.623, 11.137], [-1.143, 8.054, 11.486], [-1.631, 2.442, 11.583], [-6.803, 6.339, 11.604], [-5.088, 4.867, 11.727], [-4.393, 10.916, 11.774], [-0.6, 4.967, 11.833], [-2.772, 10.051, 12.966], [-2.36, 4.821, 13.383], [-0.345, 0.597, 13.431], [-3.353, 7.798, 13.377], [-5.45, 9.904, 13.405], [-4.379, 3.6, 13.458], [-6.638, 7.808, 13.494], [-4.964, 6.136, 13.509], [0.885, 5.25, 13.59], [-1.13, 6.823, 13.632], [-0.533, 3.261, 13.701], [1.476, 7.495, 13.769], [-2.224, 8.716, 15.261], [-4.014, 10.474, 15.219], [-4.808, 8.124, 15.306], [-3.049, 6.184, 15.364], [-2.598, 3.592, 15.413], [-5.105, 4.806, 15.41], [-6.837, 6.486, 15.446], [-0.914, 1.844, 15.451], [1.212, 3.292, 15.448], [2.244, 5.638, 15.447], [-0.062, 7.772, 15.462], [-0.58, 5.233, 15.517], [1.493, 7.416, 17.276], [-2.666, 10.394, 17.247], [0.953, 5.015, 17.299], [-3.333, 8.016, 17.23], [-4.392, 3.53, 17.313], [-0.21, 0.566, 17.346], [-1.211, 6.991, 17.314], [-5.235, 9.879, 17.224], [-2.345, 4.923, 17.294], [-6.522, 7.886, 17.315], [-0.648, 3.255, 17.302], [-4.856, 6.205, 17.276], [-0.585, 5.258, 19.169], [-4.733, 8.256, 19.181], [1.133, 3.285, 19.204], [-3.047, 6.226, 19.154], [-2.584, 3.548, 19.176], [-6.721, 6.498, 19.178], [2.062, 5.754, 19.2], [-2.065, 8.671, 19.122], [-0.922, 1.897, 19.184], [-5.089, 4.828, 19.173], [0.064, 7.628, 19.196], [-4.128, 10.633, 19.165], [1.522, 7.449, 21.121], [-2.673, 10.335, 21.055], [0.814, 5.077, 21.123], [-3.17, 7.926, 21.009], [-4.403, 3.482, 21.01], [-0.164, 0.645, 21.046], [-1.029, 6.885, 21.16], [-5.415, 10.031, 21.019], [-2.372, 4.931, 21.049], [-6.464, 7.883, 21.049], [-0.692, 3.274, 21.081], [-4.799, 6.171, 21.061]]}}], "notes_on_the_results": {"notes": ["the search could add or remove atoms at the chemical potentials given, as if from a reservoir, and the interface energy includes what that gained; had the two crystals been their only source, with pure elements left over, the same cells would give 1.09 J/m², or less if those elements reacted in turn"]}, "run_times": ["structure search with the learned potential PET-MAD, 2 runs (157 to 186 atoms): 1,213 to 1,326 s each on 16 vCPUs (AMD EPYC).", "r²SCAN relaxation in our DFT code, 2 runs (157 to 186 atoms): 179 to 385 s each on 16 vCPUs (AMD EPYC).", "r²SCAN single point in our DFT code (186 atoms): 509 s on 60 vCPUs (AMD EPYC).", "r²SCAN single point in our DFT code (157 atoms): 169 s on 60 vCPUs (Intel Xeon)."]}